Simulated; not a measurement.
{"formula": "Ca2SiS4", "space_group": "Pnma", "property": "surface energy and band edges", "of": {"face": "(1 2 1)", "termination": "S, with 2 S at 0.44 Å beneath it as cut"}, "method": {"name": "r²SCAN on a slab, with HSE06 for the band edges that are marked so", "program": "dft", "known_error": "In our tests on ten faces, ionisation energies were on average 0.4 eV off in HSE06 and 0.8 in r²SCAN, and up to 1.1 and 1.7 too low (MgO), and seven faces' affinities 0.3 and 0.4 eV off on average, and up to 0.9 and 1.2; the surface energy is untested."}, "notes": ["The band edges are the crystal's own, and leave out the face's states in the gap.", "The cut parts a slightly buckled plane of atoms, and a face that ends in the whole plane can have very different values.", "The cut breaks 9.6 Ca–S (2.77 to 2.88 Å) and 1.0 Si–S (2.14 Å) bonds per nm², for the two new faces together.", "The slab is bare and stoichiometric. A learned potential (PET-OMat) chose its cut and starting positions, from which r²SCAN relaxed it, with its middle held. A reconstruction may have been missed.", "The remaining notes are on the crystal's structure and ground state.", "The gap in r²SCAN is typically 20 to 30% too narrow, by our tests."], "caution": "Some of these results are doubtful; see the notes after them.", "values": {"surface_energy_J_per_m2": 0.56, "ionisation_energy_eV": 6.47, "electron_affinity_eV": 2.93, "ionisation_energy_hse06_eV": 6.92, "electron_affinity_hse06_eV": 2.67, "gap_at_face_eV": 2.53, "filled_surface_states_above_valence_top_eV": 0.79, "empty_surface_states_below_conduction_bottom_eV": 0.22, "tensile_surface_stress_averaged_over_directions_N_per_m": 0.3, "outer_atoms_move_out_from_slab_middle_A": {"S": -0.4}}, "structure": {"cell": {"a": 13.585, "b": 8.19, "c": 6.218}, "sites": [["Ca", "4a", 0, 0, 0], ["Ca", "4c", 0.227, 0.25, 0.4828], ["Si", "4c", 0.4067, 0.25, 0.9055], ["S", "4c", 0.0532, 0.25, 0.7223], ["S", "4c", 0.4074, 0.25, 0.2455], ["S", "8d", 0.167, 0.5438, 0.2688]], "relaxed_in": "r²SCAN", "starting_structure": "a calculated one from the Materials Project", "slab": {"atoms": 168, "thickness_A": 19.9, "surface_cell": {"a": 14.89, "b": 14.94, "gamma": 69.7}}}, "ground_state": {"method": "r²SCAN", "program": "dft", "energy_above_hull_meV_per_atom": 0, "magnetic_order": "none"}, "notes_on_the_results": {"notes": ["Relaxing moves S atoms by up to 1.3 Å, so the values are of a face that has rearranged, and may no longer end as it was cut.", "The remaining notes are on the crystal's structure and ground state.", "Learned potentials relaxed some other structures of this formula and put them higher, and DFT didn't calculate them, so one may still be lower."]}, "run_times": {"this_property": ["The learned potential PET-OMat, first guess at the structure, which DFT may not use (28 atoms): 8 s on 4 vCPUs (AMD EPYC).", "The learned potential PET-OMat, screening and relaxations of candidate slabs, 3 runs (at most 128 atoms): from 46 s (1 face) to 12 min (13 faces) on 16 vCPUs, summing to 15 min.", "r²SCAN relaxation in a fixed cell, 6 runs (cell with vacuum): from 16 s (28 atoms, 6 k-points, 4 steps) to 6.0 min (168 atoms, 4 k-points, 9 steps) on 16 vCPUs (Intel Xeon), summing to 14 min.", "r²SCAN single point, 3 runs (28 atoms): from 14 s (24 k-points) to 35 s (4 k-points, cell with vacuum) on 4 vCPUs, summing to 71 s.", "r²SCAN single point, 8 runs (cell with vacuum): from 23 s (112 atoms, 1 k-point) to 2.3 min (168 atoms, 4 k-points) on 16 vCPUs, summing to 9.7 min.", "r²SCAN single point, 3 runs: from 40 s (28 atoms, 24 k-points) to 61 s (28 atoms, 32 k-points) on 4 vCPUs (Intel Xeon), summing to 2.4 min.", "r²SCAN single point (112 atoms, 4 k-points, cell with vacuum): 1.9 min on 16 vCPUs (AMD EPYC).", "r²SCAN single point with band energies, 3 runs (cell with vacuum): from 65 s (56 atoms, 12 k-points, bands at 16 k-points) to 11 min (168 atoms, 4 k-points, bands at 12 k-points) on 16 vCPUs, summing to 18 min.", "r²SCAN single point with band energies, 2 runs (28 atoms, bands at 1 k-point): 9 s (8 k-points) and 12 s (18 k-points) on 4 vCPUs (AMD EPYC).", "HSE06 single point with band energies (28 atoms, 8 k-points, bands at 1 k-point): 17 s on 16 vCPUs (AMD EPYC).", "HSE06 single point, 3 runs (cell with vacuum): from 43 s (28 atoms, 4 k-points) to 1.9 min (112 atoms, 1 k-point) on 16 vCPUs, summing to 3.6 min.", "r²SCAN relaxation in a fixed cell (112 atoms, 4 k-points, cell with vacuum, 5 steps): 6 s on one H100 GPU.", "Together these used 17 vCPU-hours and 6 s of an H100.", "These runs were for 4 cuts of its faces together."]}}